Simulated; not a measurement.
{"formula": "Cs2NaYSb2", "space_group": "Ibam", "property": "relaxed structure and formation energy", "method": {"name": "r²SCAN+rVV10", "program": "dft"}, "notes": ["A learned potential took the relaxation's first steps, and DFT finished it. No distortion of lower symmetry was looked for, except any that an order of spins or orbitals brings, so the crystal may be unstable against one.", "The values with spin–orbit coupling rest on a further run, with no atom moved. All the others leave it out.", "The hull is built from a list of measured and predicted phases of these elements, in the same method. Most of those were relaxed by a learned potential and then loosely by DFT, which in a few left the potential's cell as it was.", "In our tests the cohesive energies of 22 transition metals missed by 0.4 eV per atom on average, and a compound carries its elements' errors in proportion.", "The formation energy is relative to bcc Cs, bcc Na, hcp Y (ferromagnetic in r²SCAN+rVV10, unlike the real metal; the moments lower that metal by about 40 meV per Y atom) and rhombohedral Sb.", "Our list of phases has no other structure of this formula, so none was compared.", "The gap in r²SCAN+rVV10 is typically 20 to 30% too narrow, by our tests."], "values": {"formation_energy_eV_per_atom": -0.889, "energy_above_hull_meV_per_atom": 0, "cohesive_energy_eV_per_atom": 2.99, "band_gap_eV": 1.47, "gap_is_direct": false, "least_direct_gap_eV": 1.53, "density_g_per_cm3": 4.17, "volume_Å3_per_atom": 41.26, "magnetic_order": "none", "formation_energy_with_spin_orbit_eV_per_atom": -0.89, "band_gap_with_spin_orbit_eV": 1.45, "least_direct_gap_with_spin_orbit_eV": 1.5, "dimensions_of_bonding": 3, "is_polar": false, "nearest_neighbours_Å": {"Y–Sb": 3.03, "Na–Sb": 3.24, "Cs–Sb": 3.91}, "neighbours": {"Cs": "5 Sb at 3.91 to 4.14 Å, 2 Na at 3.99 Å, 2 Y at 4.23 Å and 4 Cs (2 at 4.50 and 2 at 4.52 Å) [1 more Sb at 4.76 Å]", "Na": "4 Sb at 3.24 Å, 2 Na at 3.78 Å, 2 Y at 3.78 Å and 4 Cs at 3.99 Å", "Y": "4 Sb at 3.03 Å, 2 Y at 3.78 Å, 2 Na at 3.78 Å and 4 Cs at 4.23 Å", "Sb": "2 Y at 3.03 Å, 2 Na at 3.24 Å and 5 Cs at 3.91 to 4.14 Å [1 more Cs at 4.76 Å]"}, "lowest_mixture_of_other_formulas": [{"formula": "Cs2NaSb", "space_group": "P6_3/mmc", "share_of_atoms": 0.667, "formation_energy_eV_per_atom": -0.574, "structure_is_from": "OQMD"}, {"formula": "YSb", "space_group": "Fm-3m", "share_of_atoms": 0.333, "formation_energy_eV_per_atom": -1.405, "structure_is_from": "the Materials Project"}], "energy_above_that_mixture_meV_per_atom": -38}, "structure": {"cell": {"a": 7.566, "b": 17.313, "c": 7.56}, "sites": [["Cs", "8j", 0.2158, 0.1799, 0], ["Na", "4a", 0, 0, 0.25], ["Y", "4b", 0.5, 0, 0.25], ["Sb", "8j", 0.2267, 0.4059, 0]], "relaxed_in": "r²SCAN+rVV10", "before_relaxation": {"source": "a guess, made by putting other elements into another crystal's structure, and relaxing or resizing it with learned potentials", "space_group": "Ibam", "cell": {"a": 7.593, "b": 17.502, "c": 7.598}, "sites": [["Cs", "8j", 0.2226, 0.1784, 0], ["Na", "4a", 0, 0, 0.25], ["Y", "4b", 0.5, 0, 0.25], ["Sb", "8j", 0.2256, 0.4061, 0]]}}, "notes_on_the_results": {"notes": ["The relaxed crystal is itself among the listed phases, one built by analogy with a form of Cs₂NaAlSb₂.", "No moments survive from a start with parallel spins.", "The band gap is indirect, from a point near k = (0.5, 0, 0) to Γ. The least direct gap lies at a point near k = (0.53, 0, 0). Here k is in the reciprocal axes of the conventional cell."], "on_the_method": {"known_error": "On compounds with a large volume per atom in our tests, it missed measured formation enthalpies by 0.06 eV per atom and volumes by 1.7% on average. Its competing phases and elements may have used any of our builds. Put on one zero, their energies agreed within 0.13 meV per atom in nine of ten, but about one magnetic run in fifty ended in another state."}}, "run_times": {"relaxation_and_ground_state": ["The learned potential PET-MAD, first guess at the structure, which DFT may not use (12 atoms): 13 s on 4 vCPUs (AMD EPYC).", "r²SCAN+rVV10 single point, 2 runs (12 atoms): 12 s (16 k-points) and 19 s (3×3×3 k-mesh, spin-polarised) on 4 vCPUs (Intel Xeon).", "r²SCAN+rVV10 relaxation, 2 runs (12 atoms): 7 s (75 k-points, 2 steps) and 10 s (3×3×3 k-mesh, 6 steps) on 16 vCPUs (Intel Xeon).", "r²SCAN+rVV10 single point with band energies, 2 runs (12 atoms, 3×3×3 k-mesh): 9 s (bands at 45 k-points) and 11 s (bands at 20 k-points) on 16 vCPUs (Intel Xeon).", "r²SCAN+rVV10+SOC single point with band energies (12 atoms, 16 k-points, bands at 10 k-points): 9 s on 16 vCPUs (Intel Xeon).", "Together these used 15 vCPU-minutes."]}}